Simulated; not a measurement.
{"formula": "Ag2Cu3Cl8", "space_group": "P-1", "property": "relaxed structure and formation energy", "method": {"name": "r²SCAN", "program": "dft", "known_error": "On oxides and halides in our tests, it missed measured formation enthalpies by 0.07 eV per atom and volumes by 1% on average. Its competing phases and elements may have used any of our builds. Put on one zero, their energies agreed within 0.13 meV per atom in nine of ten, but about one magnetic run in fifty ended in another state."}, "notes": ["The hull is built from a list of measured and predicted phases of these elements, in the same method. Most of those were relaxed by a learned potential and then loosely by DFT, which in a few left the potential's cell as it was.", "In our tests the cohesive energies of 22 transition metals missed by 0.4 eV per atom on average, and a compound carries its elements' errors in proportion.", "A label such as Cu1 counts that element's sites, in the structure's order.", "The formation energy is relative to fcc Ag, fcc Cu and Cl₂ molecules.", "r²SCAN binds monovalent Cu in halides too weakly against divalent Cu and the metal, by 0.3 to 0.5 eV for each Cu atom in our tests against measurement. So it makes the real CuCl, CuBr and CuI unstable, and halides with less Cu too stable.", "Its gap is called direct or indirect in the zone of the magnetic cell, which is twice as large as the crystal's primitive cell and folds its bands.", "r²SCAN can choose the wrong magnetic order, or give one to a crystal that really has none."], "caution": "Some of these results are doubtful; see the notes after them.", "values": {"formation_energy_eV_per_atom": -0.693, "energy_above_hull_meV_per_atom": 27, "cohesive_energy_eV_per_atom": 2.83, "band_gap_eV": 0.29, "gap_is_direct": false, "least_direct_gap_eV": 0.32, "density_g_per_cm3": 3.94, "volume_Å3_per_atom": 22.35, "magnetic_order": "antiferromagnetic", "kind_of_order_is_decided_in_this_method": true, "net_moment_μB_per_formula_unit": 0.0, "dimensions_of_bonding": 3, "is_polar": false, "nearest_neighbours_Å": {"Cu–Cl": 2.29, "Ag–Cl": 2.59}, "neighbours": {"Ag": "5 Cl at 2.59 to 2.81 Å [distorted AgCl₅ square pyramid]", "Cu1": "6 Cl (4 at 2.29 and 2 at 3.03 Å)", "Cu2": "6 Cl (4 at 2.29 to 2.30 and 2 at 2.82 to 3.03 Å) [CuCl₆ octahedron, uneven bonds, angles 84 to 97°]", "Cl1 and Cl4": "2 Cu (1 at 2.29 and 1 at 2.82 to 3.03 Å) and 2 Ag at 2.59 to 2.81 Å", "Cl2": "3 Cu (2 at 2.29 and 1 at 3.03 Å, the nearest two 93° apart)", "Cl3": "2 Cu at 2.30 Å (96° apart) and 1 Ag at 2.60 Å"}, "shortest_distances_of_other_pairs_Å": {"Cu–Cu": 3.33, "Ag–Cu": 3.66, "Ag–Ag": 3.66}, "lowest_mixture_of_other_formulas": [{"formula": "CuCl2", "space_group": "C2/m", "share_of_atoms": 0.692, "formation_energy_eV_per_atom": -0.755, "structure_is_from": "the Materials Project"}, {"formula": "AgCl", "space_group": "Fm-3m", "share_of_atoms": 0.308, "formation_energy_eV_per_atom": -0.642, "structure_is_from": "the Materials Project"}], "energy_above_that_mixture_meV_per_atom": 27}, "structure": {"cell": {"a": 6.696, "b": 6.748, "c": 7.034, "alpha": 91.23, "beta": 91.91, "gamma": 113.72}, "sites": [["Ag", "2i", 0.4236, 0.7105, 0.1015], ["Cu", "1a", 0, 0, 0], ["Cu", "2i", 0.005, 0.7558, 0.5071], ["Cl", "2i", 0.204, 0.3365, 0.8923], ["Cl", "2i", 0.2211, 0.0862, 0.3942], ["Cl", "2i", 0.2294, 0.5886, 0.4189], ["Cl", "2i", 0.2351, 0.8755, 0.8627]], "relaxed_in": "r²SCAN", "before_relaxation": {"source": "a calculated one from the Alexandria database", "space_group": "C2/m", "cell": {"a": 12.497, "b": 6.817, "c": 7.433, "beta": 90.12}, "sites": [["Ag", "4i", 0.2929, 0, 0.9012], ["Cu", "2a", 0, 0, 0], ["Cu", "4h", 0, 0.2442, 0.5], ["Cl", "4i", 0.1078, 0, 0.3906], ["Cl", "4i", 0.3871, 0, 0.5836], ["Cl", "8j", 0.1147, 0.2334, 0.8931]]}}, "notes_on_the_results": {"notes": ["DFT reaches this structure both by itself and after a learned potential has taken the relaxation's first steps. No distortion of lower symmetry was looked for, except any that an order of spins or orbitals brings, so the crystal may be unstable against one.", "The crystal's relaxation began in space group C2/m with 13 atoms in the primitive cell, and didn't keep that symmetry.", "Through its 5 Cl, Ag shares edges with 2 Ag and 1 Cu, and corners with 8 Cu. Through its 6 Cl, Cu1 shares edges with 2 Ag and 4 Cu, and corners with 4 Ag. Through its 6 Cl, Cu2 shares edges with 4 Cu, and corners with 6 Ag.", "Another structure of this formula, one from Alexandria in space group C2/m, is level with the crystal, and has nearly the same volume.", "Without a U, the gap in r²SCAN of a compound with moments on an open d shell can be several times too narrow."]}, "run_times": {"relaxation_and_ground_state": ["The learned potential PET-MAD, first guess at the structure, which DFT may not use (13 atoms): 13 s on 4 vCPUs (AMD EPYC).", "r²SCAN single point, 3 runs (13 atoms): from 9 s (96 k-points, light settings) to 27 s (36 k-points, spin-polarised) on 4 vCPUs (Intel Xeon), summing to 61 s.", "r²SCAN single point, 20 runs (spin-polarised): from 6 s (13 atoms, 96 k-points, light settings) to 1.8 min (26 atoms, 192 k-points) on 16 vCPUs, summing to 9.6 min.", "r²SCAN relaxation, 4 runs (spin-polarised): from 13 s (13 atoms, 50 k-points, 2 steps) to 5.7 min (26 atoms, 192 k-points, 10 steps) on 16 vCPUs, summing to 6.8 min.", "r²SCAN single point with band energies, 2 runs (26 atoms, 192 k-points, spin-polarised): 2.7 min (bands at 145 k-points) and 3.3 min (bands at 38 k-points) on 16 vCPUs.", "Together these used 6.1 vCPU-hours."]}}